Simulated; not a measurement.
{"formula": "Cu2Ga2Te3S", "space_group": "C2", "property": "relaxed structure and formation energy", "method": {"name": "r²SCAN+rVV10", "program": "dft", "known_error": "On compounds with a large volume per atom in our tests, it missed measured formation enthalpies by 0.06 eV per atom and volumes by 1.7% on average. Its competing phases and elements may have used one too. Put on one zero, their energies agreed within 0.13 meV per atom in nine of ten, but about one magnetic run in fifty ended in another state."}, "notes": ["A learned potential took the relaxation's first steps, and DFT finished it. No distortion of lower symmetry was looked for, except any that an order of spins or orbitals brings, so the crystal may be unstable against one.", "The values with spin–orbit coupling rest on a further run, with no atom moved. All the others leave it out.", "The hull is built from a list of measured and predicted phases of these elements, in the same method. Most of those were relaxed by a learned potential and then loosely by DFT, which in a few left the potential's cell as it was.", "In our tests the cohesive energies of 22 transition metals missed by 0.4 eV per atom on average, and a compound carries its elements' errors in proportion.", "A label such as Te1 counts that element's sites, in the structure's order.", "The formation energy is relative to fcc Cu, α-Ga, trigonal Te and orthorhombic S₈.", "Our list of phases has no other structure of this formula, so none was compared.", "r²SCAN+rVV10 puts Cu's and Ag's filled d levels too high, so such a compound's gap is typically 0.6 to 1.1 eV too narrow, and can close."], "structure": {"cell": {"a": 12.885, "b": 5.837, "c": 5.816, "beta": 116.17}, "sites": [["Cu", "4c", 0.113, 0, 0.8357], ["Ga", "4c", 0.1194, 0.4545, 0.3866], ["Te", "2a", 0, 0.7312, 0], ["Te", "4c", 0.2495, 0.7221, 0.7656], ["S", "2b", 0, 0.2252, 0.5]], "relaxed_in": "r²SCAN+rVV10", "before_relaxation": {"source": "a calculated one, made by putting other elements into a structure from the Materials Project or the Crystallography Open Database and relaxing it with the learned potential PET-OMat", "space_group": "C2", "cell": {"a": 13.05, "b": 5.93, "c": 5.905, "beta": 116.03}, "sites": [["Cu", "4c", 0.1124, 0, 0.8334], ["Ga", "4c", 0.1199, 0.4558, 0.3859], ["Te", "2a", 0, 0.7328, 0], ["Te", "4c", 0.2495, 0.7219, 0.7681], ["S", "2b", 0, 0.2244, 0.5]]}}, "values": {"formation_energy_eV_per_atom": -0.389, "energy_above_hull_meV_per_atom": 29, "cohesive_energy_eV_per_atom": 3.5, "band_gap_eV": 0.81, "gap_is_direct": true, "least_direct_gap_eV": 0.81, "density_g_per_cm3": 5.76, "volume_Å3_per_atom": 24.53, "magnetic_order": "none", "formation_energy_with_spin_orbit_eV_per_atom": -0.383, "band_gap_with_spin_orbit_eV": 0.72, "least_direct_gap_with_spin_orbit_eV": 0.72, "dimensions_of_bonding": 3, "is_polar": true, "nearest_neighbours_Å": {"Cu–S": 2.27, "Ga–S": 2.34, "Cu–Te": 2.55}, "neighbours": {"Cu": "1 S at 2.27 Å and 3 Te (1 at 2.55, 1 at 2.56 and 1 at 2.59 Å) [CuSTe₃ tetrahedron, angles 102 to 117°]", "Ga": "1 S at 2.34 Å and 3 Te (1 at 2.61, 1 at 2.62 and 1 at 2.64 Å) [GaSTe₃ tetrahedron, angles 105 to 114°]", "Te1": "2 Cu at 2.59 Å and 2 Ga at 2.64 Å", "Te2": "2 Cu at 2.55 and 2.56 Å and 2 Ga at 2.61 and 2.62 Å", "S": "2 Cu at 2.27 Å and 2 Ga at 2.34 Å"}, "shortest_distances_of_other_pairs_Å": {"Cu–Cu": 3.7, "Cu–Ga": 3.75, "Ga–Ga": 3.85}, "lowest_mixture_of_other_formulas": [{"formula": "CuGaTe2", "space_group": "I-42d", "share_of_atoms": 0.75, "formation_energy_eV_per_atom": -0.32, "structure_is_from": "the Materials Project"}, {"formula": "CuGaS2", "space_group": "I-42d", "share_of_atoms": 0.25, "formation_energy_eV_per_atom": -0.713, "structure_is_from": "the Materials Project"}], "energy_above_that_mixture_meV_per_atom": 29}, "notes_on_the_results": {"notes": ["Through its 3 Te and 1 S, Cu shares corners with 4 Cu (Cu–S/Te–Cu 106 to 115°) and 8 Ga. Through its 3 Te and 1 S, Ga shares corners with 8 Cu and 4 Ga (Ga–S/Te–Ga 105 to 110°).", "No moments survive from a start with parallel spins.", "The band gap is direct, at Γ."]}, "run_times": {"relaxation_and_ground_state": ["The learned potential PET-MAD, first guess at the structure, which DFT may not use (8 atoms): 13 s on 4 vCPUs (Intel Xeon).", "r²SCAN+rVV10 single point, 3 runs (8 atoms): from 9 s (60 k-points) to 23 s (200 k-points) on 4 vCPUs (AMD EPYC), summing to 50 s.", "r²SCAN+rVV10 single point (8 atoms, 256 k-points): 10 s on 16 vCPUs (AMD EPYC).", "r²SCAN+rVV10 relaxation (8 atoms, 96 k-points, 5 steps): 11 s on 16 vCPUs (AMD EPYC).", "r²SCAN+rVV10 single point with band energies (8 atoms, 135 k-points, bands at 179 k-points): 16 s on 16 vCPUs (AMD EPYC).", "r²SCAN+rVV10 single point with band energies (8 atoms, 135 k-points, bands at 5 k-points): 15 s on 4 vCPUs (AMD EPYC).", "r²SCAN+rVV10+SOC single point with band energies (8 atoms, 60 k-points, bands at 10 k-points): 13 s on 16 vCPUs (AMD EPYC).", "Together these used 19 vCPU-minutes."]}}